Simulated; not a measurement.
{"about": "The threshold displacement energy is the least kinetic energy that one atom of a crystal has to be given for a defect to be left behind. It decides which ions and electrons damage the crystal in plasma etching, ion implantation and electron microscopy, and it depends strongly on the direction of the kick.", "case": "N, bonded to 4 Ga, in GaN (wurtzite structure), kicked in one direction (about 3° off [0 0 0 1], 69° from pointing at a bonded neighbour)", "series": ["Displacing N, bonded to 4 Ga, in GaN (wurtzite structure), as the kick's direction (indexed in hexagonal axes) changes", "Displacing an atom X, bonded to 4 A, in crystals AX of the wurtzite structure, with the kick's direction fixed (about 3° off [0 0 0 1], 69° from pointing at a bonded neighbour), as the crystal changes"], "method": "Born–Oppenheimer molecular dynamics in r²SCAN, in VASP (plane waves to 400 eV, the PAW files Ga_d_GW, N_GW_new, the Γ point alone, no spin, and Gaussian smearing of 0.1 eV), in a cell of 192 atoms at the lattice constants of r²SCAN. One atom of the relaxed crystal is given the kick, and our own velocity Verlet integrator moves the atoms on VASP's forces. Friction on the half of the atoms that lie farthest from the kick stands in for the rest of the crystal. A trajectory ends once every atom is back on a site of its own element, though not necessarily its first one, or once the damage has stopped changing. What is left is then relaxed, and counts as damage if an atom is still out of place and the cell lies over 0.5 eV above the perfect one. The kick is raised in strides of 20%, or more while no atom gets far, and the first stride that leaves damage is halved. Where an atom first went over 1.8 bonds and came back, at under two thirds of the threshold, the kicks 9.5% on either side are tried too.", "limits": "The nuclei are classical and start at rest, with no thermal or zero-point motion, which would blur the threshold. The electrons stay in their lowest state without spin, so excited states and doping play no part. The cell as a whole is neutral, though a vacancy and an interstitial in it can take opposite charges. Damage counts as lasting if it's still there at the end, however small the barrier to its healing, so much of it may not survive at room temperature. A stronger kick doesn't always leave more damage, and a narrow window of damage can be missed between the kicks that were tried, or below them.", "tests_of_the_method": "The cell's size, the friction and the rules for ending a trajectory were tested without DFT, on 180 thresholds in eight classical models of Si, diamond, SiC, GaN, CdTe, quartz and MgO, against longer runs in cells of about 4,000 atoms with no friction, and with the damage relaxed in both. Of the thresholds for any damage, 60% were the same and 86% within 20%, but 8% differed by over a factor of 1.5, and those for a vacancy and an interstitial did about as well. In the same models a search in steps of 9.5% found a lower window of damage in a tenth of the cases, a median 30% lower. The PAW files' errors at short range are from two free atoms' energy in r²SCAN, in VASP at 400 eV, less that with all electrons, in PySCF. Of 24 relaxed vacancy–interstitial pairs that were drawn at random (in Al2O3, AlN, GaAs, Ge, MgO, Si3N4, SiC, SiGe, SiO2), and run for 0.5 ps at about 250 K, 24 lasted. ", "lab_check": "In tetrahedral semiconductors this method passed its check against measurements. It sets r²SCAN's least threshold for a vacancy and an interstitial, over 10 to 16 directions, against one study's least threshold for each atom, as measured by irradiation with electrons: Si in Si, 10.4 against 12.9 eV (−19%, Loferski and Rappaport, Phys. Rev. 111, 432 (1958)); Ge in Ge, 9.52 against 14.5 eV (−34%, Loferski and Rappaport, Phys. Rev. 111, 432 (1958)); C in diamond, 31.1 against 35 eV (−11%, Phys. Rev. B 14, 3690 (1976)); C in SiC (3C), 18 against 21 eV (−14%, Limoge, C. R. Physique 9, 370 (2008)); As in GaAs, 10.4 against 10 eV (+4%, Barry et al., IEEE Trans. Nucl. Sci. 37, 1726 (1990)); P in InP, 10.4 against 8 eV (+30%, Massarani and Bourgoin, Phys. Rev. B 34, 2470 (1986)); Ga in GaN, 23.7 against 19 eV (+25%, IEEE Trans. Nucl. Sci. (2002)). The median error is 19%, against a pass mark of 25%. Of the 13 pairs whose measured values differ by a factor of 1.5 or more, 11 are in the right order, against a mark of 80%, and the error in their log ratios is 32% of those ratios' size, against a mark of 50%. Our rule for an empty site was changed after InP's first results had been seen. That is 7 of the 14 atoms that were planned, and the rest were left out for their cost and their little use in chips. Indium in InP wasn't among them, as its two measurements disagree (3 to 4 eV, and 6.7), but our 10.4 eV is at least 55% over both, and with 6.7 the pairs' order would just miss its mark. Our damage may be among any element and has to last only a picosecond or less, whereas a measurement is put down to one element, and sees only defects that last far longer.", "crystal_in_r²SCAN": {"name": "GaN (wurtzite structure)", "axes_in_which_directions_are_indexed_Å": {"a": [3.188, 0.0, 0.0], "b": [-1.594, 2.761, 0.0], "c": [0.0, 0.0, 5.192]}, "volume_per_atom_Å³": 11.42, "masses_Da": {"Ga": 69.72, "N": 14.01}, "shortest_distance_between_the_supercell's_images_Å": 14.1, "the_struck_atom's_bonds_Å": {"Ga": [1.95, 1.95, 1.95, 1.96]}, "the_struck_atom's_Bader_charge": -1.6, "mean_Bader_charges": {"Ga": 1.6, "N": -1.6}}, "direction": {"name": "about 3° off [0 0 0 1], 69° from pointing at a bonded neighbour", "unit_vector": [0.052, 0.008, 0.999], "atoms_near_its_line": [{"element": "Ga", "ahead_Å": 0.55, "aside_Å": 1.87}, {"element": "Ga", "ahead_Å": 0.65, "aside_Å": 1.84}, {"element": "Ga", "ahead_Å": 0.71, "aside_Å": 1.81}, {"element": "N", "ahead_Å": 2.61, "aside_Å": 1.82}, {"element": "N", "ahead_Å": 2.67, "aside_Å": 1.74}, {"element": "Ga", "ahead_Å": 3.23, "aside_Å": 0.17}]}, "threshold_displacement_energy_in_r²SCAN": {"for_any_lasting_damage": {"eV": 70.8, "between_eV": [67.5, 74.0]}, "for_a_vacancy_and_an_interstitial": {"eV": 70.8, "between_eV": [67.5, 74.0]}, "about": "Each is the middle of the two kicks that it lies between. The second needs an empty site: one that is left over when as many sites as possible are each given an atom of their own, within 0.8 of their shortest bond, or 0.65 for an atom of another element that has a nearer site. The second is usually sought up to three times the first, or 153 eV. The first also counts switched bonds and swapped atoms, if they cost over 0.5 eV. Either counts damage among any of the crystal's elements, and not only the struck one."}, "kicks_tried_in_r²SCAN": [{"kick_eV": 11.9, "outcome": "no damage: the crystal healed", "farthest_move_of_the_struck_atom_Å": 1.68, "most_kinetic_energy_of_another_atom_eV": 1.3, "fs": 81, "steps": 55, "drift_in_energy_as_percent_of_the_kick": 2.5}, {"kick_eV": 14.3, "outcome": "no damage: the crystal healed", "farthest_move_of_the_struck_atom_Å": 1.77, "most_kinetic_energy_of_another_atom_eV": 1.8, "fs": 77, "steps": 61, "drift_in_energy_as_percent_of_the_kick": 1.0}, {"kick_eV": 17.2, "outcome": "no damage: the crystal healed", "farthest_move_of_the_struck_atom_Å": 1.85, "most_kinetic_energy_of_another_atom_eV": 2.3, "fs": 70, "steps": 62, "drift_in_energy_as_percent_of_the_kick": 1.0}, {"kick_eV": 20.6, "outcome": "no damage: the crystal healed", "farthest_move_of_the_struck_atom_Å": 1.93, "most_kinetic_energy_of_another_atom_eV": 3.3, "fs": 157, "steps": 105, "drift_in_energy_as_percent_of_the_kick": 1.0}, {"kick_eV": 24.8, "outcome": "no damage: the crystal healed", "farthest_move_of_the_struck_atom_Å": 2.01, "most_kinetic_energy_of_another_atom_eV": 5.5, "fs": 216, "steps": 135, "drift_in_energy_as_percent_of_the_kick": 1.1}, {"kick_eV": 29.7, "outcome": "no damage: the crystal healed", "farthest_move_of_the_struck_atom_Å": 2.07, "most_kinetic_energy_of_another_atom_eV": 7.8, "fs": 151, "steps": 111, "drift_in_energy_as_percent_of_the_kick": 0.9}, {"kick_eV": 35.7, "outcome": "no damage: the crystal healed", "farthest_move_of_the_struck_atom_Å": 2.77, "most_kinetic_energy_of_another_atom_eV": 10.7, "fs": 235, "steps": 138, "drift_in_energy_as_percent_of_the_kick": 0.4}, {"kick_eV": 42.8, "outcome": "no damage: the crystal healed", "farthest_move_of_the_struck_atom_Å": 2.51, "most_kinetic_energy_of_another_atom_eV": 14.3, "fs": 226, "steps": 142, "drift_in_energy_as_percent_of_the_kick": -0.1}, {"kick_eV": 51.4, "outcome": "no damage: the crystal healed", "farthest_move_of_the_struck_atom_Å": 3.95, "most_kinetic_energy_of_another_atom_eV": 18.5, "fs": 515, "steps": 275, "drift_in_energy_as_percent_of_the_kick": -0.4}, {"kick_eV": 61.6, "outcome": "no damage: the crystal healed, after 2 N atoms had changed places", "farthest_move_of_the_struck_atom_Å": 3.88, "most_kinetic_energy_of_another_atom_eV": 23.6, "fs": 495, "steps": 268, "drift_in_energy_as_percent_of_the_kick": -0.3}, {"kick_eV": 67.5, "outcome": "no damage: the crystal healed", "farthest_move_of_the_struck_atom_Å": 4.2, "most_kinetic_energy_of_another_atom_eV": 26.5, "fs": 316, "steps": 236, "drift_in_energy_as_percent_of_the_kick": -0.5}, {"kick_eV": 74.0, "outcome": "damage (empty sites: 1 N; atoms between sites or sharing one: 2 N)", "farthest_move_of_the_struck_atom_Å": 8.12, "most_kinetic_energy_of_another_atom_eV": 29.8, "stored_energy_eV": 8.17, "fs": 1007, "steps": 490, "drift_in_energy_as_percent_of_the_kick": -0.9}], "course_of_the_weakest_damaging_kick_in_r²SCAN": {"kick_eV": 74.0, "columns": ["fs", "the struck atom's distance from its site, Å", "its kinetic energy, eV", "the cell's potential energy, eV"], "rows": [[2.47, 0.78, 71.24, 2.78], [3.54, 1.12, 69.27, 4.73], [5.35, 1.66, 62.17, 11.68], [7.66, 2.25, 22.31, 49.22], [11.84, 2.04, 30.9, 11.51], [17.25, 1.54, 22.03, 26.49], [26.15, 1.85, 26.13, 22.45], [39.27, 2.56, 10.01, 30.44], [57.6, 1.88, 7.73, 38.35], [87.09, 3.69, 7.07, 46.94], [130.25, 7.49, 6.14, 46.65], [196.13, 7.72, 0.19, 44.85], [293.36, 7.39, 0.55, 42.97], [438.73, 7.82, 0.37, 35.21], [655.7, 8.1, 0.04, 22.81], [985.45, 7.92, 0.03, 15.47]], "highest_potential_energy": {"eV": 61.22, "as_percent_of_the_kick": 83, "fs": 8.5, "the_struck_atom's_distance_from_its_site_Å": 2.35}, "most_kinetic_energy_of_another_atom": {"element": "Ga", "eV": 29.79, "fs": 11.8}, "closest_approaches_Å": {"Ga–Ga": 1.87, "Ga–N": 0.95, "N–N": 1.11}, "error_of_the_PAW_files_for_two_free_atoms_that_close_as_percent_of_the_kick": {"Ga–Ga": 0.2, "Ga–N": 2.5, "N–N": 0.2}}, "what_it_leaves_in_r²SCAN": {"kick_eV": 74.0, "the_struck_atom_ends": "on another site of its own element, 7.9 Å from its start", "empty_sites": [{"element": "N", "from_the_struck_atom's_site_Å": 0.0}], "atoms_out_of_place": 2, "those_atoms": [{"atom": "another N (number 71)", "moved_Å": 2.61, "nearest_site": "N", "from_that_site_Å": 0.64, "from_the_nearest_empty_site_or_its_periodic_image_Å": 8.28, "shares_that_site_with_number": 74, "neighbours_Å": [["N", 1.45], ["Ga", 1.82], ["Ga", 1.82]]}, {"atom": "another N (number 74)", "moved_Å": 0.84, "nearest_site": "N", "from_that_site_Å": 0.84, "from_the_nearest_empty_site_or_its_periodic_image_Å": 8.02, "shares_that_site_with_number": 71, "neighbours_Å": [["N", 1.45], ["Ga", 1.85], ["Ga", 1.85], ["Ga", 2.25]]}], "atoms_that_took_a_like_atom's_site": 1, "stored_energy_eV": 8.17, "stored_as_percent_of_the_kick": 11}, "energies_by_method": {"about": "Single points in VASP, without spin, on the r²SCAN structures from the kick of 74.0 eV, each less the perfect cell's energy in the same method. They show how far the methods agree on the energies behind the threshold, and aren't thresholds themselves.", "potential_energy_of_its_highest_frame": {"r²SCAN": {"eV": 61.2}, "PBEsol": {"eV": 59.27, "percent_over_r²SCAN": -3.2}, "RPBE": {"eV": 60.1, "percent_over_r²SCAN": -1.8}, "HSE06": {"eV": 61.73, "percent_over_r²SCAN": 0.9}, "with_other_settings": {"r²SCAN on four k-points": {"eV": 61.62, "percent_over_r²SCAN": 0.7}, "r²SCAN at 900 eV, with the PAW files Ga_d_GW, N_h_GW": {"eV": 63.8, "percent_over_r²SCAN": 4.2}}, "the_methods_agree_on_its_sign": true}, "energy_stored_in_the_relaxed_damage": {"r²SCAN": {"eV": 8.17}, "PBEsol": {"eV": 7.41, "percent_over_r²SCAN": -9.3}, "RPBE": {"eV": 7.73, "percent_over_r²SCAN": -5.4}, "HSE06": {"eV": 8.02, "percent_over_r²SCAN": -1.8}, "with_other_settings": {"r²SCAN on four k-points": {"eV": 8.28, "percent_over_r²SCAN": 1.3}, "r²SCAN at 900 eV, with the PAW files Ga_d_GW, N_h_GW": {"eV": 8.15, "percent_over_r²SCAN": -0.3}}, "the_methods_agree_on_its_sign": true}, "spin": "In r²SCAN, a start from parallel moments on the atoms around the damage finds no lower state with spin."}, "projectiles_from_r²SCAN's_threshold_for_any_damage": {"about": "The least energy with which each could hand a free atom of this element 70.8 eV, in one head-on collision. These aren't a real ion's thresholds: it loses energy on its way in and pushes on several atoms at once, but in a compound can hand on more by way of another element's atom.", "ions_eV": {"H": 283.0, "He": 102.0, "B": 72.0, "F": 72.5, "Ar": 92.1, "As": 133.0, "Xe": 203.0}, "electron_keV": 339.0}, "doubts": ["Some of these results are doubtful; see the notes after them."], "structures": {"about": "Lengths are in Å, positions are Cartesian, and atoms are counted from 0.", "primitive_cell": {"symbols": ["Ga", "Ga", "N", "N"], "cell": [[3.1878, 0.0, 0.0], [-1.5939, 2.7608, 0.0], [0.0, 0.0, 5.1916]], "positions": [[0.0, 1.8405, 0.0001], [1.5939, 0.9203, 2.5959], [0.0, 1.8405, 1.956], [1.5939, 0.9203, 4.5518]]}, "struck_atom_of_the_primitive_cell": 2, "supercell_in_primitive_vectors": [[3, 3, -2], [-3, -3, -2], [1, 5, 0]], "struck_atom_of_the_supercell": {"number": 2, "starts_at": [-3.188, -3.681, -8.427]}, "supercell_after_the_kick_of_74.0_eV": {"symbols": ["Ga", "Ga", "N", "N", "Ga", "Ga", "N", "N", "Ga", "Ga", "N", "N", "Ga", "Ga", "N", "N", "Ga", "Ga", "N", "N", "Ga", "Ga", "N", "N", "Ga", "Ga", "N", "N", "Ga", "Ga", "N", "N", "Ga", "Ga", "N", "N", "Ga", "Ga", "N", "N", "Ga", "Ga", "N", "N", "Ga", "Ga", "N", "N", "Ga", "Ga", "N", "N", "Ga", "Ga", "N", "N", "Ga", "Ga", "N", "N", "Ga", "Ga", "N", "N", "Ga", "Ga", "N", "N", "Ga", "Ga", "N", "N", "Ga", "Ga", "N", "N", "Ga", "Ga", "N", "N", "Ga", "Ga", "N", "N", "Ga", "Ga", "N", "N", "Ga", "Ga", "N", "N", "Ga", "Ga", "N", "N", "Ga", "Ga", "N", "N", "Ga", "Ga", "N", "N", "Ga", "Ga", "N", "N", "Ga", "Ga", "N", "N", "Ga", "Ga", "N", "N", "Ga", "Ga", "N", "N", "Ga", "Ga", "N", "N", "Ga", "Ga", "N", "N", "Ga", "Ga", "N", "N", "Ga", "Ga", "N", "N", "Ga", "Ga", "N", "N", "Ga", "Ga", "N", "N", "Ga", "Ga", "N", "N", "Ga", "Ga", "N", "N", "Ga", "Ga", "N", "N", "Ga", "Ga", "N", "N", "Ga", "Ga", "N", "N", "Ga", "Ga", "N", "N", "Ga", "Ga", "N", "N", "Ga", "Ga", "N", "N", "Ga", "Ga", "N", "N", "Ga", "Ga", "N", "N", "Ga", "Ga", "N", "N", "Ga", "Ga", "N", "N"], "cell": [[4.7818, 8.2823, -10.3832], [-4.7818, -8.2823, -10.3832], [-4.7818, 13.8038, 0.0]], "positions": [[-3.2, -3.69, -10.44], [-1.61, -4.59, -7.8], [-4.7, -4.65, -0.74], [-1.61, -4.59, -5.85], [-4.79, -0.91, -10.4], [-3.18, -1.82, -7.79], [-4.77, -0.94, -8.44], [-3.19, -1.84, -5.85], [-6.37, 1.85, -10.38], [-4.77, 0.91, -7.78], [-6.36, 1.83, -8.42], [-4.79, 0.9, -5.83], [-7.98, 4.59, -10.39], [-6.45, 3.68, -7.78], [-8.02, 4.61, -8.44], [-6.42, 3.68, -5.83], [-1.61, -0.92, -15.57], [0.0, -1.84, -12.98], [-1.59, -0.92, -13.61], [0.0, -1.83, -11.02], [-1.58, -0.9, -10.38], [0.0, -1.8, -7.78], [-1.61, -0.91, -8.43], [0.0, -1.82, -5.83], [-1.59, -0.91, -5.19], [0.0, -1.84, -2.59], [-1.6, -0.93, -3.24], [-0.01, -1.84, -0.64], [-3.18, 1.85, -15.58], [-1.59, 0.93, -12.98], [-3.18, 1.84, -13.62], [-1.59, 0.93, -11.02], [-3.17, 1.88, -10.36], [-1.58, 0.97, -7.78], [-3.2, 1.87, -8.4], [-1.6, 0.93, -5.82], [-3.21, 1.81, -5.14], [-1.59, 0.91, -2.59], [-3.19, 1.81, -3.2], [-1.59, 0.91, -0.63], [-4.79, 4.61, -10.39], [-3.41, 3.66, -7.66], [-4.91, 4.63, -8.44], [-3.32, 3.62, -5.71], [-4.84, 4.61, -5.13], [-3.17, 3.69, -2.64], [-4.81, 4.61, -3.19], [-3.18, 3.67, -0.66], [-6.38, 7.36, -10.39], [-4.79, 6.46, -7.78], [-6.41, 7.39, -8.43], [-4.79, 6.45, -5.82], [0.0, 1.83, -15.59], [1.6, 0.91, -12.99], [0.0, 1.82, -13.65], [1.61, 0.9, -11.04], [0.02, 1.84, -10.39], [1.66, 0.86, -7.77], [0.09, 1.71, -8.44], [1.61, 0.91, -5.82], [0.01, 1.84, -5.19], [1.59, 0.92, -2.6], [0.0, 1.84, -3.23], [1.59, 0.92, -0.64], [0.0, 1.83, -0.01], [1.59, 0.91, 2.59], [0.01, 1.86, 1.95], [1.59, 0.91, 4.54], [-1.6, 4.61, -15.58], [0.02, 3.66, -13.03], [-1.59, 4.6, -13.63], [-1.12, 4.33, -8.76], [-1.53, 4.56, -10.52], [0.23, 3.55, -7.82], [-1.98, 4.83, -7.71], [0.05, 3.65, -5.87], [-1.63, 4.62, -5.5], [-0.03, 3.7, -2.65], [-1.6, 4.6, -3.32], [0.0, 3.68, -0.64], [-3.19, 7.37, -15.58], [-1.6, 6.45, -12.99], [-3.19, 7.36, -13.63], [-1.61, 6.45, -11.05], [-3.19, 7.37, -10.38], [-1.69, 6.65, -7.66], [-3.27, 7.47, -8.44], [-1.61, 6.59, -5.7], [-3.23, 7.41, -5.13], [-1.6, 6.41, -2.64], [-3.21, 7.37, -3.19], [-1.59, 6.44, -0.66], [-4.78, 10.13, -15.57], [-3.19, 9.2, -12.98], [-4.78, 10.12, -13.61], [-3.2, 9.21, -11.03], [-4.78, 10.14, -10.39], [-3.23, 9.27, -7.78], [-4.84, 10.17, -8.43], [-3.21, 9.24, -5.82], [-4.79, 10.15, -5.18], [-3.18, 9.21, -2.58], [-4.78, 10.12, -3.24], [-3.18, 9.21, -0.63], [1.6, 4.61, -15.57], [3.19, 3.68, -12.98], [1.61, 4.61, -13.64], [3.21, 3.68, -11.03], [1.6, 4.59, -10.39], [3.27, 3.66, -7.78], [1.75, 4.59, -8.44], [3.2, 3.68, -5.82], [1.59, 4.6, -5.2], [3.19, 3.68, -2.61], [1.59, 4.6, -3.23], [3.18, 3.69, -0.62], [-0.01, 7.36, -15.57], [1.59, 6.44, -12.97], [0.01, 7.35, -13.63], [1.58, 6.44, -11.02], [-0.02, 7.33, -10.36], [1.57, 6.41, -7.78], [-0.03, 7.36, -8.4], [1.58, 6.45, -5.82], [0.01, 7.4, -5.14], [1.6, 6.44, -2.59], [0.02, 7.37, -3.19], [1.6, 6.44, -0.61], [-1.59, 10.12, -15.57], [0.0, 9.18, -12.96], [-1.59, 10.11, -13.61], [-0.01, 9.18, -11.0], [-1.6, 10.11, -10.38], [0.01, 9.2, -7.78], [-1.6, 10.12, -8.42], [0.01, 9.23, -5.82], [-1.59, 10.12, -5.19], [0.01, 9.21, -2.57], [-1.59, 10.12, -3.23], [0.02, 9.22, -0.62], [-3.21, 12.88, -15.57], [-1.6, 11.95, -12.97], [-3.19, 12.88, -13.62], [-1.59, 11.95, -11.01], [-3.17, 12.88, -10.39], [-1.57, 11.95, -7.79], [-3.16, 12.84, -8.43], [-1.59, 11.96, -5.83], [-3.18, 12.88, -5.19], [-1.59, 11.96, -2.6], [-3.19, 12.88, -3.23], [-1.6, 11.96, -0.65], [3.18, 7.35, -10.38], [4.75, 6.44, -7.79], [3.16, 7.36, -8.42], [4.76, 6.44, -5.83], [1.59, 10.11, -10.4], [3.18, 9.2, -7.79], [1.6, 10.12, -8.44], [3.19, 9.2, -5.84], [0.01, 12.87, -10.4], [1.61, 11.95, -7.8], [0.02, 12.87, -8.43], [1.61, 11.97, -5.84], [0.01, 12.89, -5.2], [1.59, 11.96, -2.61], [0.0, 12.89, -3.25], [1.58, 11.98, -0.67], [-1.6, 15.65, -15.58], [-0.02, 14.73, -12.95], [-1.6, 15.65, -13.63], [0.0, 14.72, -11.01], [-1.59, 15.64, -10.38], [0.03, 14.71, -7.79], [-1.56, 15.63, -8.42], [0.01, 14.72, -5.84], [-1.59, 15.64, -5.19], [0.0, 14.72, -2.6], [-1.59, 15.65, -3.23], [-0.01, 14.73, -0.64], [3.18, 12.89, -10.4], [4.79, 11.97, -7.79], [3.22, 12.89, -8.44], [4.8, 11.97, -5.85], [1.6, 15.65, -10.39], [3.19, 14.73, -7.79], [1.61, 15.64, -8.43], [3.19, 14.72, -5.84], [0.01, 18.41, -10.38], [1.62, 17.48, -7.78], [0.05, 18.41, -8.43], [1.59, 17.49, -5.83]]}}, "notes_on_the_results": {"doubts": ["At 74.0 eV the interstitial went so far that it ends nearer a periodic image of its vacancy than the vacancy itself."]}, "run_times": ["r²SCAN relaxation of the crystal's own cell in VASP (4 atoms): 282 s on 16 vCPUs (AMD EPYC).", "r²SCAN relaxation in VASP (192 atoms): 1,568 s on 32 vCPUs (AMD EPYC).", "a leg of a r²SCAN trajectory in VASP, 42 runs (192 atoms): 698 to 7,495 s each on 32 vCPUs (AMD EPYC, Intel Xeon).", "r²SCAN relaxation after a trajectory, in VASP (192 atoms): 1,298 s on 32 vCPUs (Intel Xeon).", "single points in VASP (r²SCAN, PBEsol, RPBE), 3 runs (192 atoms): 431 to 817 s each on 32 vCPUs (AMD EPYC, Intel Xeon).", "single point in VASP (r²SCAN), 7 runs (192 atoms): 550 to 1,922 s each on 32 vCPUs (AMD EPYC, Intel Xeon).", "single points in VASP (r²SCAN, HSE06), 3 runs (192 atoms): 3,511 to 4,206 s each on 32 vCPUs (AMD EPYC, Intel Xeon).", "r²SCAN single point in VASP, with Bader's charges by critic2 (192 atoms): 369 s on 32 vCPUs (AMD EPYC)."]}